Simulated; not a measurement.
{"formula": "BiAt", "space_group": "C2/m", "property": "Bader charges", "method": {"name": "r²SCAN+rVV10, with Bader's analysis of the density", "program": "our DFT code", "known_error": "In our tests on over 100 crystals, our DFT code's and VASP's mean charges of an element differed by 0.01 e in the median, and by about 0.3 e at most, in perchlorates, where our DFT code's match a calculation with all the electrons."}, "notes": ["Sites are numbered by element in the order of the structure's list, and are given only where an element's atoms differ by 0.05 e or more.", "A Bader charge is not an oxidation state: in a salt it's usually smaller, and in an alloy it also counts how the atoms share the space.", "Our own script averages the atoms' charges, and gives any maximum of the density on a bond between two like atoms of a non-metal or metalloid to those atoms.", "The values leave out spin–orbit coupling.", "The remaining notes are on the crystal's structure and ground state.", "Nearly all the compounds of At from which the hull is built are copies of like elements' compounds, so a missing competing phase is likelier than usual.", "Spin–orbit coupling, left out unless a result names it, is strong in At. In our r²SCAN tests it raised four astatides' formation energies by 0.2 eV per At atom, lowered KAtF₄'s by as much, and narrowed the astatides' gaps by up to 0.9 eV.", "Without spin–orbit coupling, the gap in r²SCAN+rVV10 of a compound of Pb, Bi or Po can be far wider than the real one, as it is in PbTe and Bi₂Te₃.", "With spin–orbit coupling a gap in r²SCAN+rVV10 is usually too narrow, so it needn't be nearer the real one than the gap without."], "structure": {"cell": {"a": 15.013, "b": 4.419, "c": 10.693, "beta": 107.94}, "sites": [["Bi", "4i", 0.1788, 0, 0.4899], ["Bi", "4i", 0.203, 0, 0.7851], ["At", "4i", 0.136, 0, 0.1151], ["At", "4i", 0.4577, 0, 0.2802]], "relaxed_in": "r²SCAN+rVV10", "starting_structure": "a guess, made by putting other elements into another crystal's structure, with its cell estimated from like compounds, by learned potentials and a fit to DFT's volumes"}, "values": {"mean_charges_e": {"Bi": 0.35, "At": -0.35}, "charges_of_unlike_sites_e": {"Bi1": 0.07, "Bi2": 0.64}, "mean_basin_volumes_Å3": {"Bi": 34.7, "At": 49.7}}, "ground_state": {"method": "r²SCAN+rVV10", "program": "our DFT code", "energy_above_hull_meV_per_atom": 13, "magnetic_order": "none"}, "run_times": {"this_property": ["Our DFT code, r²SCAN+rVV10 single point with Bader charges (8 atoms, 120 k-points): 58 s on 4 vCPUs (Intel Xeon)."]}}